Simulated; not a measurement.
{"formula": "V2CoPt6", "space_group": "Fmmm", "property": "altermagnetism and spin splitting", "method": {"name": "r²SCAN", "program": "dft", "known_error": "Its classing of a given order agreed with a second analysis for all 137 antiferromagnets in our tests, so it is as sure as the calculated order and structure."}, "notes": ["In the calculated order, spins are opposed in all of the Co–V pairs at 2.69 Å and in none of the V–V pairs at 2.83 Å. The real crystal's pattern can be another.", "The values leave out spin–orbit coupling.", "The remaining notes are on the crystal's structure and ground state.", "r²SCAN puts the magnetic metals Cr, Fe and Co too low in energy beside many of their compounds, so one that has been made can seem unstable, most of all where that element is among its competing phases.", "r²SCAN can give a metal moments that are too large, or that the real one lacks, and can choose the wrong order."], "values": {"is_altermagnet": false, "largest_spin_moment_within_a_sphere_μB": 1.98}, "structure": {"cell": {"a": 3.866, "b": 11.538, "c": 11.613}, "sites": [["V", "8i", 0, 0, 0.3388], ["Co", "4a", 0, 0, 0], ["Pt", "8h", 0, 0.3416, 0], ["Pt", "16m", 0, 0.1547, 0.1674]], "relaxed_in": "r²SCAN", "starting_structure": "a calculated one from the Alexandria database"}, "ground_state": {"method": "r²SCAN", "program": "dft", "energy_above_hull_meV_per_atom": 4, "magnetic_order": "antiferromagnetic"}, "notes_on_the_results": {"notes": ["It isn't an altermagnet, since a translation takes one spin's atoms to the other's, which makes the two spins' bands the same at every k-point. None of the orders that were searched is one."]}}